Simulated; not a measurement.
{"formula": "FeAs2O6", "space_group": "C2/m", "property": "orbital make-up of the electronic states", "method": {"name": "r²SCAN+U (U = 2.5 eV on Fe), with Löwdin's projections of the states", "program": "our DFT code", "known_error": "In our tests on eleven compounds of Cr to Ni, VASP's U, which acts on other orbitals than our DFT code's, gave the d states 1 to 9 points more of the valence edge, in one made the lowest empty state another band's, and moved the d states' centre up by up to 0.4 eV and the anion's p down by up to 0.6 in the five where those were compared, while another choice of orbitals often changes a share by 10 to 60% of itself."}, "notes": ["Our DFT code projects the states on free atoms' orbitals, made orthogonal by Löwdin's method, and our own script averages over energy, so counts and shares are approximate.", "A shell's centre is the mean energy of the middle 80% of its filled states, over all its element's atoms, and its marks are the means around their 10% and 90% points. Its count includes its share of the bonds, so a formally empty shell has one too.", "What a shell has below the lowest energy that is counted, as in the 2s bands of N, O and F, is left out, so its count can be short.", "Energies are from the valence-band top, and states are counted down to −12 eV, or −17 for As 4s. A shell may have gaps between its marks, so its centre is a mean and needn't be a level. Weight in a distant band can pull a mark far out, and the centre too.", "The U lowers the filled states of the shell that it acts on and raises the empty ones, so these figures depend on its size.", "The shares of the highest filled and the lowest empty state are means over any states that are degenerate with them. Those within 0.3 eV can differ, since a flatter band nearby can outweigh that state.", "The remaining notes are on the crystal's structure and ground state.", "In our tests on oxides, the gap in r²SCAN with a U missed measured ones by 0.5 eV on average, and was about as often too wide as too narrow.", "r²SCAN+U can choose the wrong magnetic order, or give one to a crystal that really has none.", "With a U, an order of the d orbitals can distort a crystal far more than it really does."], "caution": "Some of these results are doubtful; see the notes after them.", "structure": {"cell": {"a": 4.809, "b": 8.278, "c": 4.603, "beta": 90.14}, "sites": [["Fe", "2a", 0, 0, 0], ["As", "4h", 0, 0.3331, 0.5], ["O", "4i", 0.3658, 0, 0.2795], ["O", "8j", 0.1831, 0.1822, 0.7195]], "relaxed_in": "r²SCAN+U (U = 2.5 eV on Fe)", "starting_structure": "a calculated one, made by putting other elements into a structure from the Materials Project or the Crystallography Open Database and relaxing it with the learned potential PET-OMat"}, "values": {"filled_shells": {"Fe 3d": {"electrons_per_atom": 6.1, "centre_eV": -3.34, "lower_mark_eV": -5.8, "upper_mark_eV": -0.4}, "As 4s": {"electrons_per_atom": 0.7, "centre_eV": -11.32, "lower_mark_eV": -13.0, "upper_mark_eV": -8.9}, "As 4p": {"electrons_per_atom": 1.2, "centre_eV": -7.22, "lower_mark_eV": -8.5, "upper_mark_eV": -4.8}, "O 2p": {"electrons_per_atom": 4.9, "centre_eV": -4.48, "lower_mark_eV": -8.2, "upper_mark_eV": -2.1}}, "shares_within_0.3_eV_of_the_valence_band_top_percent": {"Fe 3d": 92, "O 2p": 6, "As 4s": 1, "the rest": 1}, "shares_within_0.3_eV_of_the_conduction_band_bottom_percent": {"As 4s": 34, "O 2p": 21, "Fe 3d": 1, "the rest": 44}, "shares_of_the_highest_filled_state_percent": {"Fe 3d": 92, "O 2p": 7, "As 4p": 1}, "shares_of_the_lowest_empty_state_percent": {"As 4s": 34, "O 2p": 17, "Fe 3d": 1, "the rest": 48}}, "ground_state": {"method": "r²SCAN+U", "program": "our DFT code", "energy_above_hull_meV_per_atom": 0, "magnetic_order": "antiferromagnetic"}, "notes_on_the_results": {"notes": ["The rest of the states lies in shells that aren't named, such as most elements' outer s, or in no orbital, as between the atoms. At the conduction-band bottom it is so large that the named shells are a poor description. Most metals' empty p shells aren't projected on, so their neighbours' counts and shares take in part of that weight.", "The remaining notes are on the crystal's structure and ground state.", "The crystal's structure is within 0.1 Å of space group P-31m.", "The crystal's relaxation began in space group P-31m with 9 atoms in the primitive cell, and didn't keep that symmetry.", "Learned potentials relaxed some other structures of this formula and put them higher, and DFT didn't calculate them, so one may still be lower.", "The electrons with a U may settle in several states, and this is the lowest that a search found in this cell."]}, "run_times": {"this_property": ["Our DFT code, r²SCAN+U single point with density of states (18 atoms, 108 k-points, 1,014-point k-mesh for the density of states, spin-polarised): 39 s on 16 vCPUs (AMD EPYC)."]}}